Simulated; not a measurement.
{"formula": "BaDy2CuO5", "space_group": "Pnma", "property": "orbital make-up of the electronic states", "method": {"name": "r²SCAN+U (U = 3 eV on Cu), with Löwdin's projections of the states", "program": "our DFT code", "known_error": "In our tests on eleven compounds of Cr to Ni, VASP's U, which acts on other orbitals than our DFT code's, gave the d states 1 to 9 points more of the valence edge, in one made the lowest empty state another band's, and moved the d states' centre up by up to 0.4 eV and the anion's p down by up to 0.6 in the five where those were compared, while another choice of orbitals often changes a share by 10 to 60% of itself."}, "notes": ["Our DFT code projects the states on free atoms' orbitals, made orthogonal by Löwdin's method, and our own script averages over energy, so counts and shares are approximate.", "A shell's centre is the mean energy of the middle 80% of its filled states, over all its element's atoms, and its marks are the means around their 10% and 90% points. Its count includes its share of the bonds, so a formally empty shell has one too.", "What a shell has below the lowest energy that is counted, as in the 2s bands of N, O and F, is left out, so its count can be short.", "Energies are from the valence-band top, and states are counted down to −12 eV, or −17 for Ba 5p. A shell may have gaps between its marks, so its centre is a mean and needn't be a level. Weight in a distant band can pull a mark far out, and the centre too.", "The U lowers the filled states of the shell that it acts on and raises the empty ones, so these figures depend on its size.", "The shares of the highest filled and the lowest empty state are means over any states that are degenerate with them. Those within 0.3 eV can differ, since a flatter band nearby can outweigh that state.", "The rest of the states lies in shells that aren't named, such as most elements' outer s, or in no orbital, as between the atoms. Most metals' empty p shells aren't projected on, so their neighbours' counts and shares take in part of that weight.", "The empty d shell of Ba is projected on for the shares, and not for the counts.", "The d shells of Ba and Dy are wide enough to take in part of the neighbours' states, so their weight in the filled states can be too high.", "These states are calculated without spin–orbit coupling, which would split Ba 5p.", "The remaining notes are on the crystal's structure and ground state.", "Dy is calculated as trivalent, with its 4f electrons held in the core, so their moment and levels are left out. Its PAW file is pslibrary's, regenerated with an added f projector that was set by agreement with VASP.", "In our tests on ten oxides and oxychlorides of divalent Cu, the gap in r²SCAN with a U missed measured ones by 0.4 eV on average, and was from 1.0 too narrow to 0.4 too wide.", "r²SCAN+U can choose the wrong magnetic order, or give one to a crystal that really has none."], "caution": "The crystal's structure or ground state is in some doubt; see the notes after the results.", "values": {"filled_shells": {"Ba 5p": {"electrons_per_atom": 5.9, "centre_eV": -10.98, "lower_mark_eV": -11.2, "upper_mark_eV": -10.0}, "Dy 5d": {"electrons_per_atom": 1.3, "centre_eV": -2.68, "lower_mark_eV": -4.7, "upper_mark_eV": -1.1}, "Cu 3d": {"electrons_per_atom": 9.2, "centre_eV": -3.5, "lower_mark_eV": -5.0, "upper_mark_eV": -1.1}, "O 2p": {"electrons_per_atom": 5.1, "centre_eV": -1.92, "lower_mark_eV": -4.0, "upper_mark_eV": -0.4}}, "shares_within_0.3_eV_of_the_valence_band_top_percent": {"O 2p": 77, "Cu 3d": 16, "Dy 5d": 3, "Ba 5d": 1, "the rest": 4}, "shares_within_0.3_eV_of_the_conduction_band_bottom_percent": {"Cu 3d": 59, "O 2p": 32, "Dy 5d": 3, "the rest": 5}, "shares_of_the_highest_filled_state_percent": {"O 2p": 75, "Cu 3d": 18, "Dy 5d": 3, "Ba 5d": 1, "the rest": 4}, "shares_of_the_lowest_empty_state_percent": {"Cu 3d": 60, "O 2p": 29, "Dy 5d": 4, "the rest": 6}}, "structure": {"cell": {"a": 12.157, "b": 5.659, "c": 7.138}, "sites": [["Ba", "4c", 0.0952, 0.25, 0.0695], ["Dy", "4c", 0.2118, 0.25, 0.6155], ["Dy", "4c", 0.4259, 0.25, 0.8968], ["Cu", "4c", 0.3399, 0.25, 0.2858], ["O", "4c", 0.4, 0.25, 0.5813], ["O", "8d", 0.0676, 0.5067, 0.6642], ["O", "8d", 0.2276, 0.0044, 0.3557]], "relaxed_in": "r²SCAN+U (U = 3 eV on Cu)", "starting_structure": "a measured one from the Crystallography Open Database"}, "ground_state": {"method": "r²SCAN+U", "program": "our DFT code", "energy_above_hull_meV_per_atom": 0, "magnetic_order_without_4f_moments": "antiferromagnetic"}, "notes_on_the_results": {"notes": ["The highest energy at which Ba 5p holds most of the states is −10.65 eV, and the next band begins 5.00 eV above that.", "The remaining notes are on the crystal's structure and ground state.", "The electrons with a U may settle in several states, and this is the lowest that a search found in this cell."]}, "run_times": {"this_property": ["Our DFT code, r²SCAN+U single point with density of states, 2 runs (72 atoms, 3×3×3 k-mesh, 245-point k-mesh for the density of states, spin-polarised): 9.6 to 9.7 min each on 16 vCPUs (AMD EPYC).", "Of these, the runs added for the analysis of the shells (methods run: r²SCAN+U) used 2.6 vCPU-hours.", "Of these, the runs added for the analysis of the band edges (methods run: r²SCAN+U) used 2.6 vCPU-hours.", "A calculation may also rest on runs that weren't added for it."]}}